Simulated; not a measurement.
{"formula": "NiCoFeF6", "space_group": "P4_2nm", "property": "relaxed structure and formation energy", "method": {"name": "r²SCAN+U (U = 2.4 eV on Ni, 2.3 eV on Co and 2.5 eV on Fe)", "program": "dft", "known_error": "On oxides and halides with a U in our tests, it missed measured formation enthalpies by 0.03 eV per atom and volumes by 1% on average. Its competing phases and elements may have used any of our builds. Put on one zero, their energies agreed within 0.13 meV per atom in nine of ten, but about one magnetic run in fifty ended in another state."}, "notes": ["A learned potential took the relaxation's first steps, and DFT finished it. No distortion of lower symmetry was looked for, except any that an order of spins or orbitals brings, so the crystal may be unstable against one.", "The hull is built from a list of measured and predicted phases of these elements, in the same method. Most of those were relaxed by a learned potential and then loosely by DFT, which in a few left the potential's cell as it was.", "The energies of the metals with a U, and of O₂, F₂ and Cl₂, each have a shift that is fitted to measured formation enthalpies.", "In our tests on fluorides of Cr and Co, the method favoured the metal's higher valence by about 0.2 eV per metal atom, which bears on the energy above the hull.", "A label such as F1 counts that element's sites, in the structure's order.", "The formation energy is relative to Ni's fitted energy, Co's fitted energy, Fe's fitted energy and F₂'s fitted energy.", "Our list of phases has no other structure of this formula, so none was compared.", "In our tests on five chlorides and bromides, the gap in r²SCAN with a U was up to 1.5 eV too narrow. We have tested no fluoride, whose gap may be several eV too narrow.", "r²SCAN+U can choose the wrong magnetic order, or give one to a crystal that really has none."], "caution": "Some of these results are doubtful; see the notes after them.", "structure": {"cell": {"a": 4.689, "c": 9.555}, "sites": [["Ni", "2a", 0, 0, 0], ["Co", "2a", 0, 0, 0.334], ["Fe", "2a", 0, 0, 0.6667], ["F", "4c", 0.1951, 0.1951, 0.1642], ["F", "4c", 0.1971, 0.1971, 0.839], ["F", "4c", 0.2001, 0.2001, 0.4974]], "relaxed_in": "r²SCAN+U (U = 2.4 eV on Ni, 2.3 eV on Co and 2.5 eV on Fe)", "before_relaxation": {"source": "a calculated one from the Alexandria database", "space_group": "P4_2nm", "cell": {"a": 4.754, "c": 9.635}, "sites": [["Ni", "2a", 0, 0, 0], ["Co", "2a", 0, 0, 0.3345], ["Fe", "2a", 0, 0, 0.6668], ["F", "4c", 0.194, 0.194, 0.1648], ["F", "4c", 0.1975, 0.1975, 0.8386], ["F", "4c", 0.2001, 0.2001, 0.4978]]}}, "values": {"formation_energy_eV_per_atom": -2.4, "energy_above_hull_meV_per_atom": 3, "band_gap_eV": 2.68, "gap_is_direct": true, "least_direct_gap_eV": 2.68, "density_g_per_cm3": 4.54, "volume_Å3_per_atom": 11.67, "magnetic_order": "antiferromagnetic", "kind_of_order_is_decided_in_this_method": true, "net_moment_μB_per_formula_unit": 0.0, "dimensions_of_bonding": 3, "is_polar": true, "nearest_neighbours_Å": {"Ni–F": 1.99, "Co–F": 2.01, "Fe–F": 2.02}, "neighbours": {"Ni": "6 F (2 at 1.99, 2 at 2.02 and 2 at 2.03 Å) [NiF₆ octahedron, angles 79 to 100°]", "Co": "6 F (2 at 2.01, 2 at 2.05 and 2 at 2.08 Å) [CoF₆ octahedron, angles 77 to 101°]", "Fe": "6 F (2 at 2.02, 2 at 2.09 and 2 at 2.10 Å) [FeF₆ octahedron, angles 77 to 102°]", "F1": "1 Fe at 2.02 Å, 1 Ni at 2.03 Å and 1 Co at 2.08 Å", "F2": "1 Co at 2.01 Å, 1 Ni at 2.02 Å and 1 Fe at 2.10 Å", "F3": "1 Ni at 1.99 Å, 1 Co at 2.05 Å and 1 Fe at 2.09 Å"}, "shortest_distances_of_other_pairs_Å": {"Co–Fe": 3.18, "Ni–Fe": 3.18, "Ni–Co": 3.19}, "lowest_mixture_of_other_formulas": [{"formula": "CoF2", "space_group": "P4_2/mnm", "share_of_atoms": 0.333, "formation_energy_eV_per_atom": -2.363, "structure_is_from": "the Materials Project"}, {"formula": "FeF2", "space_group": "P4_2/mnm", "share_of_atoms": 0.333, "formation_energy_eV_per_atom": -2.537, "structure_is_from": "the Materials Project"}, {"formula": "NiF2", "space_group": "P4_2/mnm", "share_of_atoms": 0.333, "formation_energy_eV_per_atom": -2.309, "structure_is_from": "the Materials Project"}], "energy_above_that_mixture_meV_per_atom": 3}, "notes_on_the_results": {"notes": ["Through its 6 F, Ni shares edges with 1 Co and 1 Fe, and corners with 4 Co and 4 Fe. Through its 6 F, Co shares edges with 1 Ni and 1 Fe, and corners with 4 Ni and 4 Fe. Through its 6 F, Fe shares edges with 1 Ni and 1 Co, and corners with 4 Ni and 4 Co.", "Occupations of the d shells' natural orbitals, out of 1 for each spin, with U = 2.3 eV on Co and 2.5 eV on Fe and 2.4 eV on Ni: Ni, majority 1.00 × 5 and minority 1.00 × 3, 0.11, 0.09; Co, majority 1.00 × 4, 0.99 and minority 1.00 × 2, 0.09, 0.08, 0.03; Fe, majority 1.00 × 4, 0.99 and minority 0.99, 0.09, 0.06, 0.03 × 2.", "The electrons with a U may settle in several states, and this is the lowest that a search found in this cell.", "The band gap is direct, at M. The conduction bands are as low at X, to within 0.01 eV."]}, "run_times": {"relaxation_and_ground_state": ["The learned potential PET-OMat, first guess at the structure, which DFT may not use (18 atoms): 10 s on 4 vCPUs (Intel Xeon).", "r²SCAN+U single point, 3 runs (18 atoms, 75 k-points, spin-polarised): 1.9 to 3.0 min each on 4 vCPUs (AMD EPYC), summing to 7.8 min.", "r²SCAN+U single point (18 atoms, 75 k-points, spin-polarised): 3.9 min on 16 vCPUs (AMD EPYC).", "r²SCAN+U search for the lowest filling of the orbitals, 2 runs (18 atoms, 18 k-points, spin-polarised, light settings): 19 s to 5.2 min each on 4 vCPUs (AMD EPYC).", "r²SCAN+U single point, 34 runs: from 14 s (18 atoms, 75 k-points, light settings) to 50 s (18 atoms, 192 k-points, spin-polarised) on 4 vCPUs (AMD EPYC), summing to 15 min.", "r²SCAN+U single point, 9 runs (spin-polarised): from 17 s to 32 s (both of those: 36 atoms, 32 k-points, light settings) on 16 vCPUs (AMD EPYC), summing to 3.7 min.", "r²SCAN+U relaxation, 2 runs (18 atoms, spin-polarised): 20 s (75 k-points, 6 steps) and 42 s (192 k-points, 5 steps) on 16 vCPUs (AMD EPYC).", "r²SCAN+U single point with band energies, 2 runs (18 atoms, 192 k-points, spin-polarised): 27 s (bands at 47 k-points) and 36 s (bands at 88 k-points) on 16 vCPUs (AMD EPYC).", "Together these used 4.5 vCPU-hours."]}}